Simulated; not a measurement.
{"material": "amorphous SiO₂/largely crystalline HfO₂ with an oxide layer of 50% Lu and 50% Nb, at 3.6×10¹⁴ cations/cm²", "family": "thinner and thicker dipole layers between amorphous silica and largely crystalline hafnia", "design": {"dopant": "Lu", "codopant": "Nb", "share": 50, "cations": 4}, "added_cations_1e14_per_cm2": {"Lu": 1.81, "Nb": 1.81}, "method": "Learned potentials made this structure. NEP89 quenched the two films, and PET-MAD relaxed them, and then, with every mass set to 25 u, melted the middle of the stack at 5000 K, held it at 3200 K for 4.5 ps, cooled it to 1400 K in 9 ps and then to 100 K, and relaxed it. r²SCAN at 500 eV (PAW, Γ point, dipole correction) then relaxed it for up to 12 steps, towards 0.12 eV/Å. Atoms tagged 0 stayed where the potentials put them, and those tagged 2 moved as one body. The undoped stacks' and crystalline oxides' values were calculated beforehand in the DFT code, with the same PAW files. A threshold shift is the vacuum step of a blank, which is the same stack with a layer of HfO₂, less this stack's. The blank's layer has as many cations as this one. What HSE06 adds to the blank is taken from a blank with eight. No cell was tested for whether bonds still join the silica to the hafnia.", "check_against_measurements": "At this dose the method failed its check. With La, Al and Y, mean shifts from the blank were 0.165 V off, where predicting no shift gives 0.166, though the three came out in the measured order. From the stack with no layer, which wasn't the check's zero, they were 0.05 V off. The measured values were interpolated or scaled from other doses, and the other elements and quantities are unchecked at this one. No measured shift was compared for Lu. No measured shift was compared for Nb.", "limits": "There is no silicon channel, gate metal or fixed charge, and the layer was put at the interface by hand. The potentials have no explicit long-range electrostatics. PET-MAD's energies favour large dipoles more than r²SCAN's do, so it probably exaggerates differences between layers. The slab's free faces can set its gap. The melt's height is fixed by an assumed volume for each oxide, which the added thickness mostly repeats.", "note": "This is one small glass. Its step scatters from glass to glass by 0.6 to 1.2 V, depending on the layer, so only the mean of many is a prediction. A state's shares are as the DFT code divides it among the atoms, and another division would give other shares.", "zero_of_the_shifts": "The blank only adds HfO₂ to HfO₂, which should shift nothing, yet its vacuum step lies 0.21 ± 0.05 V from that of the stack with no layer, for an unknown cause. So the zero of these shifts is unsure by about that much, and those from the blank were mostly more negative than the measured ones. This layer's mean shift is negative from the blank and positive from the stack with no layer, so the calculation doesn't show which way it moves a threshold.", "threshold_shift_of_all_cells_V": {"mean": -0.045, "standard_error": 0.076, "cells": 127, "mean_from_the_stack_with_no_layer": 0.175}, "r2SCAN": {"vacuum_step_hafnia_less_silica_eV": -2.537, "slab_gap_eV": 4.076, "highest_filled_state_shares": {"O": 0.93, "Si": 0.03, "Hf": 0.0, "Lu": 0.04, "Nb": 0.0}, "lowest_empty_state_shares": {"O": 0.39, "Si": 0.0, "Hf": 0.6, "Lu": 0.0, "Nb": 0.0}, "threshold_shift_V": 1.417, "largest_force_left_eV_per_angstrom": 0.041, "dopants": {"Lu": {"effective_coordination_number": 5.37, "oxygen_bond_angstrom": 2.222, "share_of_its_oxygens_on_Si": 0.18, "share_of_its_oxygens_on_Hf": 0.82}, "Nb": {"effective_coordination_number": 3.65, "oxygen_bond_angstrom": 1.851, "share_of_its_oxygens_on_Si": 0.38, "share_of_its_oxygens_on_Hf": 0.5}}, "Si_O_Si_bridges": 46, "oxygens_on_one_Si": 5, "O_O_bonds": 0}, "HSE06_on_that_structure": {"vacuum_step_hafnia_less_silica_eV": -2.654, "slab_gap_eV": 5.197}, "structure_from_the_learned_potentials": {"cell_angstrom": [10.5, 10.5, 28.0], "elements": "O O O O Si O O Si O O O Si O O Si O O Si O O O O O O O O O O Si O Si O Si O O Si O Si O O O O Si O Si O O Si O O Si Si Si O O Si O O O O O Si Si O Si Si O Si Si Si O O O O O O O O O O O Hf Hf O Hf Hf O O O O O O O O O O O O O Hf O Hf O Hf O O O Hf O O O O Hf O O O O O Hf O Hf O Hf Hf Hf Hf Hf Hf Hf Hf O O O Hf Hf O O Hf O O O Hf O Hf Lu O O O Lu Nb O O O O O Nb", "tags": "101111010100111100110011010010011000100010010101010101110000000101001001112111112221212111222121222222121211122211112212112111112122122222221112111111111111", "positions_angstrom": [[1.149, 1.608, 10.146], [8.316, 8.392, 5.436], [3.613, 3.846, 11.59], [0.514, 10.303, 11.764], [0.945, 1.377, 11.878], [8.516, 4.503, 12.291], [6.318, 6.711, 5.257], [3.869, 2.267, 11.511], [1.421, 1.264, 5.511], [6.201, 0.253, 10.601], [6.534, 1.057, 5.936], [5.37, 5.598, 5.949], [3.929, 9.597, 10.132], [4.339, 5.271, 9.629], [8.802, 7.503, 10.818], [10.315, 2.546, 12.033], [9.181, 1.003, 5.577], [1.27, 0.757, 8.808], [5.207, 1.947, 12.41], [6.917, 0.477, 13.381], [0.269, 9.429, 5.712], [5.67, 9.144, 5.744], [7.574, 6.96, 11.696], [3.131, 7.49, 8.866], [2.613, 5.385, 7.552], [6.085, 4.792, 11.438], [7.86, 4.992, 8.113], [8.038, 2.604, 7.294], [4.525, 5.118, 11.212], [3.978, 0.631, 5.712], [2.709, 4.539, 6.168], [9.326, 6.297, 9.892], [2.626, 8.709, 9.782], [3.137, 3.019, 6.465], [5.168, 0.045, 8.009], [8.206, 8.943, 8.336], [1.44, 9.636, 9.201], [0.126, 0.5, 6.095], [1.202, 4.577, 5.576], [2.591, 0.856, 7.881], [2.58, 1.612, 12.26], [9.595, 8.329, 7.758], [6.825, 8.054, 6.018], [4.077, 6.399, 12.08], [2.78, 1.459, 6.38], [4.178, 1.71, 10.01], [8.992, 4.563, 5.774], [7.244, 5.509, 12.312], [10.44, 6.802, 5.783], [3.722, 0.496, 15.187], [10.389, 5.257, 6.256], [0.803, 8.781, 12.109], [3.793, 6.082, 8.393], [9.954, 7.96, 11.836], [9.3, 3.663, 9.908], [6.609, 1.113, 11.949], [3.939, 5.173, 5.28], [8.042, 10.459, 7.771], [7.034, 8.044, 7.647], [0.086, 0.824, 7.707], [4.993, 6.322, 7.35], [9.786, 8.22, 6.142], [7.77, 4.099, 6.764], [8.273, 8.762, 9.927], [9.235, 4.966, 8.983], [4.896, 0.28, 9.614], [6.305, 4.276, 6.105], [5.329, 0.082, 6.386], [8.979, 3.19, 11.435], [7.97, 1.132, 6.659], [10.423, 5.112, 7.891], [2.021, 8.106, 11.193], [6.66, 5.791, 13.782], [9.896, 3.434, 19.067], [5.74, 6.994, 22.689], [6.787, 1.056, 16.782], [4.162, 1.775, 17.43], [4.61, 3.654, 19.043], [4.624, 10.396, 19.062], [7.299, 6.938, 19.012], [8.502, 1.742, 20.926], [1.782, 8.739, 22.315], [4.369, 10.49, 21.216], [7.362, 8.625, 17.088], [9.616, 3.492, 21.215], [8.654, 7.028, 17.526], [5.781, 5.237, 20.733], [7.37, 3.268, 15.261], [4.688, 8.842, 17.042], [9.877, 5.32, 17.114], [8.182, 6.988, 22.741], [2.93, 10.49, 22.739], [3.254, 5.24, 20.927], [2.176, 8.464, 17.416], [0.489, 6.992, 22.687], [9.559, 1.6, 17.123], [5.74, 3.49, 22.69], [0.532, 8.738, 20.73], [2.93, 3.49, 22.743], [1.782, 5.24, 22.315], [8.181, 10.489, 22.739], [7.034, 8.739, 22.316], [9.801, 8.771, 17.147], [1.783, 1.738, 22.315], [4.848, 5.327, 16.983], [0.531, 5.24, 20.729], [1.527, 0.8, 16.647], [0.654, 8.892, 18.638], [4.667, 7.002, 18.978], [3.253, 1.741, 20.926], [8.504, 8.739, 20.926], [8.502, 5.241, 20.925], [0.671, 5.009, 18.595], [9.817, 10.457, 19.077], [2.347, 5.587, 17.626], [3.577, 6.851, 15.062], [8.181, 3.491, 22.742], [5.78, 1.732, 20.733], [3.598, 7.085, 17.031], [0.53, 1.731, 20.731], [3.452, 3.709, 17.091], [10.178, 6.994, 19.041], [7.033, 1.738, 22.317], [6.0, 8.718, 18.633], [3.319, 10.376, 17.378], [6.068, 5.223, 18.662], [0.591, 1.647, 18.512], [6.145, 4.772, 15.335], [4.368, 3.491, 21.219], [5.859, 1.696, 18.582], [2.93, 6.989, 22.74], [5.781, 8.738, 20.732], [1.895, 0.049, 18.921], [9.619, 10.491, 21.214], [7.033, 5.24, 22.317], [3.253, 8.74, 20.926], [0.49, 3.492, 22.685], [4.368, 6.992, 21.216], [5.74, 10.491, 22.688], [0.489, 10.49, 22.687], [7.155, 10.477, 18.996], [8.406, 10.41, 17.447], [7.056, 3.402, 18.461], [9.619, 6.99, 21.214], [8.605, 3.512, 17.005], [1.466, 8.428, 13.549], [7.768, 2.121, 11.434], [2.114, 3.238, 15.587], [5.818, 1.504, 14.889], [2.083, 1.502, 14.965], [1.649, 5.559, 13.35], [1.813, 3.238, 18.321], [0.794, 1.181, 13.763], [7.337, 5.534, 16.865], [4.707, 3.388, 15.337], [2.695, 6.897, 13.358]]}, "structure_after_r2SCAN": {"cell_angstrom": [10.5, 10.5, 28.0], "elements": "O O O O Si O O Si O O O Si O O Si O O Si O O O O O O O O O O Si O Si O Si O O Si O Si O O O O Si O Si O O Si O O Si Si Si O O Si O O O O O Si Si O Si Si O Si Si Si O O O O O O O O O O O Hf Hf O Hf Hf O O O O O O O O O O O O O Hf O Hf O Hf O O O Hf O O O O Hf O O O O O Hf O Hf O Hf Hf Hf Hf Hf Hf Hf Hf O O O Hf Hf O O Hf O O O Hf O Hf Lu O O O Lu Nb O O O O O Nb", "tags": "101111010100111100110011010010011000100010010101010101110000000101001001112111112221212111222121222222121211122211112212112111112122122222221112111111111111", "positions_angstrom": [[1.195, 1.599, 10.159], [8.316, 8.392, 5.436], [3.685, 3.748, 11.664], [0.494, 10.251, 11.666], [0.93, 1.318, 11.862], [8.514, 4.457, 12.241], [6.318, 6.711, 5.257], [3.907, 2.167, 11.549], [1.421, 1.264, 5.511], [6.236, 0.187, 10.479], [6.534, 1.057, 5.936], [5.37, 5.598, 5.949], [3.904, 9.582, 10.156], [4.26, 5.159, 9.587], [8.767, 7.484, 10.825], [10.314, 2.503, 12.021], [9.181, 1.003, 5.577], [1.27, 0.757, 8.808], [5.264, 1.764, 12.392], [7.034, 0.209, 13.167], [0.269, 9.429, 5.712], [5.67, 9.144, 5.744], [7.531, 6.922, 11.69], [3.154, 7.484, 8.879], [2.613, 5.385, 7.552], [6.099, 4.731, 11.309], [7.86, 4.992, 8.113], [8.038, 2.604, 7.294], [4.52, 5.033, 11.154], [3.978, 0.631, 5.712], [2.709, 4.539, 6.168], [9.315, 6.279, 9.914], [2.606, 8.694, 9.772], [3.137, 3.019, 6.465], [5.168, 0.045, 8.009], [8.206, 8.943, 8.336], [1.439, 9.628, 9.178], [0.126, 0.5, 6.095], [1.202, 4.577, 5.576], [2.591, 0.856, 7.881], [2.603, 1.505, 12.308], [9.595, 8.329, 7.758], [6.825, 8.054, 6.018], [4.065, 6.341, 11.973], [2.78, 1.459, 6.38], [4.172, 1.662, 10.032], [8.992, 4.563, 5.774], [7.223, 5.439, 12.23], [10.44, 6.802, 5.783], [3.841, 0.069, 14.97], [10.389, 5.257, 6.256], [0.765, 8.745, 12.085], [3.793, 6.082, 8.393], [9.902, 7.93, 11.873], [9.324, 3.64, 9.879], [6.681, 0.988, 11.827], [3.939, 5.173, 5.28], [8.042, 10.459, 7.771], [7.034, 8.044, 7.647], [0.086, 0.824, 7.707], [4.993, 6.322, 7.35], [9.786, 8.22, 6.142], [7.77, 4.099, 6.764], [8.267, 8.746, 9.931], [9.235, 4.966, 8.983], [4.876, 0.241, 9.59], [6.305, 4.276, 6.105], [5.329, 0.082, 6.386], [8.992, 3.148, 11.388], [7.97, 1.132, 6.659], [10.423, 5.112, 7.891], [1.969, 8.054, 11.157], [6.606, 5.597, 13.707], [10.064, 2.95, 18.828], [5.941, 6.504, 22.446], [6.962, 0.59, 16.556], [4.356, 1.309, 17.219], [4.795, 3.2, 18.808], [4.805, 9.913, 18.819], [7.505, 6.456, 18.775], [8.704, 1.253, 20.684], [1.984, 8.25, 22.073], [4.57, 10.001, 20.974], [7.534, 8.146, 16.857], [9.817, 3.003, 20.973], [8.843, 6.552, 17.279], [5.982, 4.747, 20.49], [7.481, 2.836, 14.992], [4.861, 8.371, 16.8], [10.055, 4.834, 16.86], [8.383, 6.499, 22.499], [3.131, 10.0, 22.497], [3.455, 4.751, 20.685], [2.351, 8.016, 17.211], [0.69, 6.502, 22.445], [9.716, 1.121, 16.877], [5.941, 3.0, 22.448], [0.733, 8.249, 20.488], [3.132, 3.0, 22.501], [1.983, 4.75, 22.073], [8.382, 10.0, 22.497], [7.236, 8.249, 22.074], [9.985, 8.296, 16.91], [1.984, 1.248, 22.073], [5.013, 4.908, 16.754], [0.732, 4.751, 20.487], [1.689, 0.378, 16.425], [0.827, 8.425, 18.401], [4.864, 6.532, 18.763], [3.454, 1.252, 20.684], [8.706, 8.25, 20.684], [8.703, 4.752, 20.683], [0.831, 4.528, 18.355], [9.989, 9.981, 18.835], [2.53, 5.124, 17.464], [3.506, 6.513, 14.869], [8.382, 3.002, 22.5], [5.982, 1.242, 20.491], [3.739, 6.635, 16.803], [0.731, 1.242, 20.489], [3.632, 3.265, 16.917], [10.354, 6.509, 18.799], [7.234, 1.249, 22.075], [6.171, 8.246, 18.385], [3.489, 9.923, 17.123], [6.258, 4.768, 18.422], [0.758, 1.176, 18.262], [6.276, 4.344, 15.128], [4.569, 3.002, 20.977], [6.056, 1.216, 18.34], [3.132, 6.5, 22.498], [5.982, 8.248, 20.49], [2.064, -0.41, 18.678], [9.82, 10.001, 20.972], [7.234, 4.75, 22.075], [3.454, 8.25, 20.684], [0.691, 3.002, 22.443], [4.569, 6.502, 20.974], [5.942, 10.002, 22.446], [0.69, 10.001, 22.445], [7.342, 10.001, 18.76], [8.584, 9.929, 17.203], [7.23, 2.932, 18.188], [9.82, 6.501, 20.972], [8.775, 3.034, 16.696], [1.476, 8.424, 13.512], [7.781, 2.075, 11.366], [2.264, 2.825, 15.415], [5.901, 1.086, 14.72], [2.192, 1.129, 14.744], [1.508, 5.565, 13.064], [1.979, 2.762, 18.096], [0.741, 1.033, 13.687], [7.509, 5.065, 16.625], [4.822, 2.969, 15.171], [2.635, 6.823, 13.193]]}, "run_times": ["melt and quench of 2 cells with the learned potential PET-MAD, 64 runs (156 atoms): 2,317 to 8,830 s each on 4 vCPUs (AMD EPYC, Intel Xeon).", "r²SCAN relaxation, 128 runs (156 atoms): 82 to 700 s each on 16 vCPUs (AMD EPYC, Intel Xeon).", "HSE06 single point, 4 runs (156 atoms): 394 to 645 s each on 16 vCPUs (AMD EPYC, Intel Xeon)."]}